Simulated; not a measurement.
{"property": "segregation of a dopant, solute or vacancy to a planar fault", "host": "Ru", "host_structure": "hcp", "fault": "I2 stacking fault on (0 0 0 1)", "guest": "Os on a site of Ru", "series": ["Guests on sites of Ru at the I2 stacking fault on (0 0 0 1) in hcp Ru"], "definition": "A segregation energy is that of the cell with the guest at a site, less that with it at the reference, 11.8 Å from the fault's middle. A negative one means that the fault binds the guest.", "method": "r²SCAN, with plane waves and PAW, in a fixed periodic cell of 144 sites, in which the faults lie 26 Å apart and the guest 9.4 Å from its images. The learned potential PET-MAD, which knows no charge, relaxed 15 starts, with the guest or its neighbours pushed off each site. r²SCAN relaxed every atom, from each ideal site, keeping each start's symmetry. The plane waves faded out smoothly about a cutoff of 540 eV, with Gaussian smearing of 0.2 eV, and energies are taken to zero width. It was relaxed on 4×4×1 k-points, and its energy is on 7×7×2. The DFT code's search for lower electronic states ran on each final structure, on the coarser mesh, and included magnetic ones. PBEsol and RPBE repeated the main sites as single points on r²SCAN's structures, at 360 and 360 eV. The structures were scaled by 0.996 for PBEsol and 1.011 for RPBE, which brings the pure host to that functional's own volume. There is no spin–orbit coupling, and no vibration or temperature. Neighbours are listed out to 3.22 Å, or to 1.22 times the nearest one's distance if that is more.", "known_errors": "No segregation energy has been checked directly. The changes that they imply in an intrinsic fault's energy missed their check against four measured alloys of Cu and Ag, with 5 to 10% of solute: all fell, as measured, but the median error was 75% (8 mJ/m²), and the three of Cu fell too far. Wider or longer cells, or denser k-meshes, moved the energies of ten substitutional solutes in nonmagnetic elemental metals by 0.005 eV (5%) on average, and at most by 0.02. Larger cells weren't tried in compounds. A search with three times the starts and no symmetry changed one of 13 cases drawn at random, none of them an interstitial, by over 0.01 eV. That was Ni in TiN, by 0.06, which can leave its site in several directions. A metal's expansion is an estimate, corrected by the finer mesh's stress and a guessed stiffness, and can differ by 0.05 Å from its relaxed structure's.", "segregation_energy_on_the_site_nearest_the_fault's_middle_eV": {"r2SCAN": 0.02, "PBEsol": 0.015, "RPBE": 0.022}, "lowest_site_near_the_fault": {"height_ang": -3.25, "segregation_energy_eV": {"r2SCAN": -0.008, "PBEsol": -0.006, "RPBE": -0.008}}, "sites": [{"height_ang": -1.11, "segregation_energy_eV": {"r2SCAN": 0.02, "PBEsol": 0.015, "RPBE": 0.022}, "r2SCAN": {"without_the_guest": {"stacking": "cubic", "neighbours_ang": "3 Ru at 2.643, 6 Ru at 2.704, 3 Ru at 2.720", "bader_charge_e": -0.01}, "neighbours_ang": "1 Ru at 2.639, 2 Ru at 2.650, 6 Ru at 2.701, 2 Ru at 2.711, 1 Ru at 2.730", "move_off_the_site_ang": 0.01, "bader_charge_e": -0.14, "segregation_on_the_coarser_mesh_eV": 0.025}}, {"height_ang": -3.25, "segregation_energy_eV": {"r2SCAN": -0.008, "PBEsol": -0.006, "RPBE": -0.008}, "r2SCAN": {"without_the_guest": {"stacking": "hexagonal", "neighbours_ang": "3 Ru at 2.627, 3 Ru at 2.643, 6 Ru at 2.704", "bader_charge_e": 0.01}, "neighbours_ang": "3 Ru at 2.628, 1 Ru at 2.633, 2 Ru at 2.645, 6 Ru at 2.705", "move_off_the_site_ang": 0.0, "bader_charge_e": -0.1, "segregation_on_the_coarser_mesh_eV": -0.009}}, {"height_ang": -5.36, "segregation_energy_eV": {"r2SCAN": -0.006}, "r2SCAN": {"without_the_guest": {"stacking": "hexagonal", "neighbours_ang": "3 Ru at 2.627, 3 Ru at 2.648, 6 Ru at 2.704", "bader_charge_e": 0.0}, "neighbours_ang": "3 Ru at 2.628, 3 Ru at 2.648, 6 Ru at 2.704", "move_off_the_site_ang": 0.0, "bader_charge_e": -0.11, "segregation_on_the_coarser_mesh_eV": -0.004}}, {"height_ang": -9.63, "segregation_energy_eV": {"r2SCAN": 0.006}, "r2SCAN": {"without_the_guest": {"stacking": "hexagonal", "neighbours_ang": "6 Ru at 2.643, 6 Ru at 2.704", "bader_charge_e": 0.0}, "neighbours_ang": "6 Ru at 2.642, 6 Ru at 2.705", "move_off_the_site_ang": 0.0, "bader_charge_e": -0.12, "segregation_on_the_coarser_mesh_eV": 0.007}}, {"height_ang": -11.76, "role": "the reference", "stands_at_eV": 0.0, "r2SCAN": {"without_the_guest": {"stacking": "hexagonal", "neighbours_ang": "6 Ru at 2.641, 6 Ru at 2.704", "bader_charge_e": 0.0}, "neighbours_ang": "4 Ru at 2.640, 2 Ru at 2.642, 6 Ru at 2.704", "move_off_the_site_ang": 0.0, "bader_charge_e": -0.12}}], "change_in_the_fault's_energy_for_each_percent_of_those_sites_mJ_per_m2": {"about": "It's an estimate for dilute guests spread at random, with no segregation. One part sums the energies on the 6 atomic planes of Ru nearest the fault, and is uncertain by about 0.9, from the reference alone. The other is from the fault's own stress, as each per cent changes the lattice by +0.014%, taken as alike along all axes.", "r2SCAN": 0.8, "its_parts": {"from_the_sites": 0.3}}, "relaxation_volume_at_the_reference_from_the_cell's_pressure_r2SCAN_ang3": 0.6, "clean_fault_r2SCAN": {"energy_mJ_per_m2": 661, "expansion_along_the_normal_ang": 0.08, "volume_for_each_site_ang3": 13.54}, "perfect_crystal_r2SCAN": {"space_group": "P6_3/mmc (194)", "unstrained_cell_to_which_the_indices_refer": {"a_ang": 2.704, "b_ang": 2.704, "c_ang": 4.263, "alpha": 90.0, "beta": 90.0, "gamma": 120.0}, "bulk_modulus_at_fixed_shape_and_sites_GPa": 338}, "structures_r2SCAN": {"about": "The atoms are those nearest the guest, in Å from it, with z along the fault's normal.", "cell_ang": [[8.113, -4.684, 0.0], [0.0, 9.368, 0.0], [-1.352, -0.781, 25.654]], "at_a_height_of_-1.11_ang": ["Os 0.000 0.000 0.000", "Ru -1.342 -0.775 -2.136", "Ru 0.011 1.569 -2.136", "Ru 1.364 -0.775 -2.136", "Ru 1.348 -2.340 -0.002", "Ru -1.352 2.338 -0.002", "Ru 1.352 2.338 -0.001", "Ru 2.701 0.002 -0.001", "Ru -1.349 -2.340 -0.001", "Ru -2.701 0.002 -0.001", "Ru 0.019 -1.547 2.227", "Ru -1.330 0.790 2.227", "Ru 1.368 0.790 2.227", "Ru 0.011 -3.119 -2.137", "Ru -2.696 1.569 -2.137", "Ru 2.718 1.569 -2.136", "Ru -2.690 -1.553 2.232", "Ru 2.727 -1.553 2.232", "Ru 0.019 3.138 2.232", "Ru 0.010 0.006 -4.249", "Ru -1.345 -0.777 4.363", "Ru 0.007 1.566 4.363", "Ru 1.360 -0.777 4.363", "Ru -1.341 3.909 -2.135", "Ru 2.715 -3.116 -2.135", "Ru 4.067 -0.774 -2.134", "Ru 1.363 3.909 -2.134", "Ru -1.333 -3.893 2.228", "Ru -4.038 0.792 2.228", "Ru 4.055 2.341 -0.001"], "at_the_reference": ["Os 0.000 0.000 0.000", "Ru 1.349 0.779 -2.128", "Ru 1.353 0.781 2.128", "Ru -0.001 -1.564 2.128", "Ru -1.355 0.781 2.128", "Ru -0.004 -1.566 -2.128", "Ru -1.358 0.779 -2.128", "Ru 1.349 2.344 0.000", "Ru 2.704 -0.003 0.000", "Ru 1.355 -2.340 0.000", "Ru -1.349 2.344 0.000", "Ru -1.355 -2.341 0.000", "Ru -2.705 -0.003 0.000", "Ru 2.702 -1.566 -2.132", "Ru -0.005 3.123 -2.132", "Ru 2.706 -1.564 2.132", "Ru -0.001 3.125 2.132", "Ru -2.708 -1.563 2.132", "Ru -2.712 -1.566 -2.132", "Ru -0.004 -0.002 -4.259", "Ru 0.001 0.001 4.263", "Ru 2.699 3.119 -2.129", "Ru 4.051 0.778 -2.129", "Ru -1.353 -3.903 2.129", "Ru 1.351 -3.903 2.129", "Ru -4.057 0.780 2.129", "Ru -2.705 3.121 2.129", "Ru 1.347 -3.905 -2.129", "Ru -2.708 3.119 -2.129", "Ru -4.056 -2.342 0.000"]}, "run_times": ["r²SCAN relaxation of the perfect crystal, in the DFT code (2 atoms): 19 s on 8 vCPUs (AMD EPYC).", "r²SCAN relaxation of a fault, with single points of it and of the perfect crystal, in the DFT code (12 atoms): 246 s on 16 vCPUs (AMD EPYC).", "a search of a guest's sites and forms on the learned potential PET-MAD (144 atoms): 57 s on 16 vCPUs (AMD EPYC).", "r²SCAN runs of the wide cell without a guest, in the DFT code, 2 runs (144 atoms): 194 to 395 s each on 16 vCPUs (AMD EPYC).", "r²SCAN relaxation and single point of a guest at one site, in the DFT code, 5 runs (144 atoms): 2,673 to 3,941 s each on 16 vCPUs (AMD EPYC).", "PBEsol search for the perfect crystal's volume, in the DFT code (2 atoms): 7 s on 8 vCPUs (AMD EPYC).", "PBEsol single points on r²SCAN's structures, in the DFT code, 3 runs (144 atoms): 660 to 717 s each on 16 vCPUs (AMD EPYC).", "RPBE search for the perfect crystal's volume, in the DFT code (2 atoms): 9 s on 8 vCPUs (AMD EPYC).", "RPBE single points on r²SCAN's structures, in the DFT code, 3 runs (144 atoms): 678 to 842 s each on 16 vCPUs (AMD EPYC)."]}